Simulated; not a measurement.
{"step": "SiHCl* → SiH* + Cl*", "face": "C54-TiSi₂(131)", "about": "Part of a network of reactions for the thermal atomic layer deposition of TiSi2 on itself. The slab was cut from the crystal at rev-vdW-DF2's lattice (a = 4.805, b = 8.267, c = 8.541 Å), and is 7.5 Å thick, with its lowest 50% of atoms held and Si and Ti outermost. In rev-vdW-DF2 its surface energy is 10% above that of the lowest face that was tried, (111), at chemical potentials midway between those of the film's equilibria with its two neighbouring solids. In rev-vdW-DF2's tests of this slab with Cl, CO and an adatom, a finer k-mesh than the energies' moved an energy of adsorption by up to 0.01 eV (0.8%), a wider cell (where the site was the same) by 0.008 eV (0.5%), and more held layers by 0.01 eV (0.7%), where the percentages are of those energies' mean size. By rev-vdW-DF2's static energies this ending would take up more Si even at the film's Si-poor limit, so a lone fragment here binds to a face that would probably be partly covered. The film is taken to be this form of the crystal, though it may grow in another, or be amorphous.", "method": "Plane-wave PAW DFT in our DFT code. rev-vdW-DF2 made the structures and vibrations, from starts that learned potentials proposed, and r²SCAN+rVV10, optB88-vdW and RPBE are single points on those structures. optB88-vdW is close kin to rev-vdW-DF2, so their agreement shows little, and RPBE has no dispersion, so it binds large fragments too weakly. A star marks what is adsorbed. Each fragment is alone in its cell on a clean face, where a film that grows is crowded and rough. Energies are electronic, with no zero-point energy unless they say so. The slab is Ti24Si48, with its lowest 36 atoms held, in a cell of 1.11 nm² by 22.5 Å, with a dipole correction. Its k-mesh is 2×2 shifted for structures and 3×3 shifted for energies, which are extrapolated from a Gaussian smearing of 0.2 eV. Each energy had a search for lower electronic states. rev-vdW-DF2's also tested for a magnet, and the other methods have spin only where it found one. Wavenumbers are with the slab held still, so by the reduced mass the stretch of a bond to one of its atoms is too low, by up to about half where that atom is much the lighter. Reactants and products are each at their lowest found, and apart, from runs that aren't among those timed here. Atoms count as bonded within 1.22 times the sum of their covalent radii plus 0.1 Å, and hollows of different stacking aren't told apart.", "search": "The learned potential PET-MAD began 18 scans and 40 guesses with the bonds half made, and refined the lowest, which it also tried at 24 other places. Another learned potential climbed from 32 copies of the lowest tops. DFT tried 2 of the lowest paths, and a lower one may exist. Moves between sites and conformers are taken to be faster than the step. One calculator jumped between all these structures, which is the likely cause of any warning on its trajectory's energy.", "known_errors": ["Against 15 barriers of small molecules on Ru, Rh, Ir and NiAl, derived from measurements (three are those of functionals that match molecular beams, one of them RPBE), the mean absolute error was 0.41 eV (46% of the mean size) in rev-vdW-DF2, 0.50 (55%) in r²SCAN+rVV10, 0.35 (39%) in optB88-vdW and 0.16 (18%) in RPBE. On average rev-vdW-DF2 put the 7 from the gas 0.56 eV (77%) too low, the 5 splittings on the surface 0.29 eV (31%) too low and the 3 recombinations 0.28 eV (22%) too high. In rev-vdW-DF2, 29 differences between them of over 0.2 eV (0.87 on average) were 58% off, and 86% had the right sign. So rev-vdW-DF2 missed our pass mark (0.2 eV and 25%, with differences under 50% off and 85% right in sign). RPBE met it. Trends between faces are barely tested. No measured case had a halogen, a precursor or a large ligand, or was on Mo or a silicide.", "A random 162 steps were searched again on PET-MAD alone, about three times as hard and from another seed. In rev-vdW-DF2 its top was over 0.1 eV lower (about 14% of a typical barrier) in 24, and that much higher in 11. Only 10 of the lower ones were converged saddles that lead to the products, and those were at most 0.5 eV lower.", "As a test of the program alone, VASP made r²SCAN+rVV10 single points on the same structures for 1099 steps of smaller fragments without spin. Its barriers differed from our DFT code's by a mean 0.004 eV (0.6% of their mean size), and by at most 0.03."], "outcome": "The top is a saddle that was converged on DFT's forces, with a negative curvature along its mode. DFT relaxations from its two sides gave the structures before and after it. Those could stop at 0.05 eV/Å, so either may be a shelf and no true minimum.", "top_above_the_reactants_eV": {"rev-vdW-DF2": 0.0, "r²SCAN+rVV10": 0.0, "optB88-vdW": 0.0, "RPBE": 0.0, "range": "0.00 eV, of values near zero (0.00 eV without RPBE)"}, "reaction_energy_eV": {"rev-vdW-DF2": -0.63, "r²SCAN+rVV10": -0.56, "optB88-vdW": -0.69, "RPBE": -0.66, "range": "0.13 eV, 20% of their mean size (0.13 eV without RPBE)", "signs": "agree"}, "rates": {"about": "By transition-state theory, at kT/h over the highest in free energy of the top and the two sides, with no tunnelling, diffusion or count of equivalent paths. Where two fragments meet, a constant is per site, and is to be multiplied by both coverages. The adsorbate's atoms vibrate harmonically on a rigid slab, with imaginary modes and those under 50 cm⁻¹ raised to that, which understates the entropy of what is loosely bound.", "°C": [200, 300, 400], "forward": {"rev-vdW-DF2_zero_point_change_to_the_top_eV": -0.01, "rev-vdW-DF2_prefactor_over_the_top_at_300_°C_per_s": "2.3e+12", "log10_rate_constant_per_s": {"rev-vdW-DF2": [12.4, 12.4, 12.4], "r²SCAN+rVV10": [12.4, 12.4, 12.4], "optB88-vdW": [12.4, 12.4, 12.4], "RPBE": [12.4, 12.4, 12.4], "range": [0.0, 0.0, 0.0], "range_without_RPBE": [0.0, 0.0, 0.0]}}, "backward": {"rev-vdW-DF2_zero_point_change_to_the_top_eV": 0.0, "rev-vdW-DF2_prefactor_over_the_top_at_300_°C_per_s": "1.1e+12", "log10_rate_constant_per_s": {"rev-vdW-DF2": [5.3, 6.5, 7.3], "r²SCAN+rVV10": [6.0, 7.1, 7.8], "optB88-vdW": [4.7, 6.0, 6.9], "RPBE": [4.9, 6.2, 7.1], "range": [1.3, 1.1, 0.9], "range_without_RPBE": [1.3, 1.1, 0.9]}}}, "in_rev-vdW-DF2": {"apart": {"SiHCl*": "Si to 3 Si and 2 Ti; Cl to 1 Ti", "Cl*": "Cl to 1 Ti", "SiH*": "Si to 3 Si and 2 Ti; H to 1 Ti"}, "along_the_path": {"before": {"eV_against_the_top_on_the_structures_mesh": 0.0, "parting_Si1–Cl3_Å": 2.31, "bonded": "Si to 3 Si and 2 Ti; Cl to 1 Ti"}, "top": {"eV_against_the_top_on_the_structures_mesh": 0.0, "parting_Si1–Cl3_Å": 2.35, "bonded": "Si to 3 Si and 2 Ti; Cl to 1 Ti"}, "after": {"eV_against_the_top_on_the_structures_mesh": -0.44, "parting_Si1–Cl3_Å": 3.3, "bonded": "Si to 3 Si and 2 Ti; Cl to 1 Ti"}}, "at_the_top": {"bonds_to_the_slab_Å": {"Si1–Si(s)": [2.35, 2.35, 2.5], "Si1–Ti(s)": [2.66, 2.8], "Cl3–Ti(s)": [2.48]}, "own_bonds_Å": {"Si1–H2": 1.58, "Si1–Cl3": 2.35}, "bader_charge_e": -0.62, "bader_charges_e": {"Si1": 0.68, "H2": -0.62, "Cl3": -0.67}, "work_function_eV": {"clean": 4.38, "with_it": 4.61}, "d_band_centre_of_the_bonded_atoms_when_clean_eV": 0.95, "largest_move_of_a_slab_atom_Å": 0.21, "wavenumbers_cm-1": "41 85 196 263 291 314 428 700 1676", "structure_Å": "Si1 0.00 0.00 0.99; H2 -0.56 -1.15 1.91; Cl3 1.82 0.44 2.40; Si(s) 1.09 -1.15 -0.76; Si(s) -1.90 0.12 -0.64; Si(s) -0.16 2.11 -0.03; Ti(s) 2.49 0.86 0.05; Ti(s) -1.11 -2.21 0.01"}}, "doubts": ["Some of these results are doubtful; see the notes after them."], "notes_on_the_results": {"doubts": ["On a rigid slab the saddle has no imaginary mode, so its lowest one is left out of the rates."]}, "run_times": ["a search for a fragment's poses with the learned potential PET-MAD (75 atoms): 163 s on 16 vCPUs (AMD EPYC).", "a search for a step's saddles with the learned potential PET-MAD (75 atoms): 972 s on 16 vCPUs (AMD EPYC).", "rev-vdW-DF2 search for a saddle and its ends in our DFT code, with the learned potential PET-MAD choosing the steps (75 atoms): 326 s on 16 vCPUs (AMD EPYC).", "rev-vdW-DF2 relaxation of a slab in our DFT code (72 atoms): 31 s on 16 vCPUs (AMD EPYC).", "rev-vdW-DF2 single point on a slab in our DFT code, with a search for lower electronic states, 3 runs (72 to 75 atoms): 17 to 180 s each on 16 vCPUs (AMD EPYC, Intel Xeon).", "r²SCAN+rVV10 single point on a slab in our DFT code, with a search for lower electronic states, 2 runs (72 to 75 atoms): 97 to 272 s each on 16 vCPUs (AMD EPYC, Intel Xeon).", "optB88-vdW single point on a slab in our DFT code, with a search for lower electronic states, 2 runs (72 to 75 atoms): 38 to 41 s each on 16 vCPUs (AMD EPYC).", "RPBE single point on a slab in our DFT code, with a search for lower electronic states, 2 runs (72 to 75 atoms): 31 to 38 s each on 16 vCPUs (AMD EPYC, Intel Xeon).", "searches for saddles and their ends with a learned potential, and not DFT (75 atoms): 12 s on one shared H100.", "rev-vdW-DF2 force constants of an adsorbate by finite differences in our DFT code (75 atoms): 267 s on 16 vCPUs (Intel Xeon)."]}